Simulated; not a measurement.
{"material": "amorphous Si₅₀B₄₅K₅ oxide", "nominal_atomic_percent": {"B": 16.67, "K": 1.85, "O": 62.96, "Si": 18.52}, "how_its_cells_were_made": "The learned potential PET-MAD-S 1.6 cooled 6 melts of about 98 atoms (starting temperature 4100 to 4500 K) at 110 to 120 K/ps, with its pressure corrected to DFT's, to 45% of their starting temperature, and then to 300 K in a few ps. VASP, in r²SCAN+rVV10 without spin, then relaxed each glass's atoms and volume at 0 K. Springs kept the hot anions from pairing. So fast a quench leaves more disorder than a real glass has, and the composition may really crystallise or unmix.", "caution": "Some of these results are doubtful; see the notes after them.", "cell": "Number 4 of 6. One cell's values scatter about the glass's.", "atoms_in_the_cell": {"B": 16, "K": 2, "O": 61, "Si": 18}, "structure": {"method": "A learned potential's quench, last relaxed in r²SCAN+rVV10 by our DFT code.", "cubic_cell_side_angstrom": 11.201, "positions_angstrom": {"B": [[11.06, 4.0, 5.62], [4.88, 9.7, 1.61], [1.98, 3.82, 4.47], [7.69, 1.14, 9.78], [0.35, 4.45, 8.01], [5.51, 6.32, 1.59], [1.47, 8.0, 0.23], [9.86, 7.17, 0.06], [5.75, 2.63, 1.74], [9.06, 9.96, 3.15], [2.9, 10.85, 8.47], [9.86, 5.88, 9.08], [10.65, 9.02, 1.41], [2.99, 6.95, 6.34], [9.73, 4.96, 1.21], [1.05, 8.54, 6.3]], "K": [[2.26, 8.91, 3.36], [1.92, 0.46, 0.69]], "O": [[10.14, 3.48, 4.76], [2.63, 6.22, 7.41], [2.03, 0.16, 3.19], [10.3, 4.3, 2.24], [2.01, 2.47, 4.53], [2.88, 4.55, 3.74], [0.8, 8.49, 7.64], [8.24, 11.02, 2.59], [0.35, 9.29, 5.43], [3.2, 5.4, 9.8], [4.25, 6.91, 5.82], [6.22, 8.21, 6.92], [6.51, 5.1, 7.21], [5.65, 10.93, 7.34], [10.76, 4.09, 6.95], [0.08, 1.96, 2.88], [10.35, 9.83, 2.42], [10.24, 6.2, 0.94], [6.83, 6.97, 9.09], [6.88, 4.43, 9.73], [8.1, 2.22, 10.5], [8.69, 4.48, 0.45], [4.57, 9.5, 5.35], [9.96, 10.76, 7.01], [1.29, 8.21, 10.1], [1.04, 4.54, 5.16], [3.87, 9.89, 0.94], [4.62, 2.93, 2.45], [6.24, 3.53, 0.83], [9.63, 6.91, 9.95], [8.84, 5.45, 8.29], [3.1, 4.59, 1.1], [0.21, 0.67, 5.16], [1.62, 3.96, 8.16], [0.82, 8.75, 1.18], [11.1, 5.31, 8.98], [5.89, 9.39, 9.35], [6.2, 2.38, 7.01], [8.36, 8.67, 3.04], [4.86, 6.42, 0.39], [4.54, 0.97, 5.37], [5.29, 3.59, 5.22], [8.61, 0.41, 9.1], [5.01, 5.57, 2.62], [3.93, 0.02, 9.29], [10.48, 9.83, 9.39], [6.38, 1.45, 1.97], [3.05, 10.72, 7.11], [9.3, 10.28, 4.54], [4.18, 4.05, 7.71], [2.33, 7.03, 0.63], [2.08, 7.81, 5.76], [8.64, 2.43, 2.86], [5.87, 9.46, 2.4], [6.36, 0.8, 9.76], [8.26, 9.11, 8.23], [6.65, 7.05, 1.8], [1.71, 10.57, 9.06], [6.22, 7.73, 4.31], [6.97, 1.41, 4.52], [9.76, 8.44, 0.53]], "Si": [[5.8, 2.01, 5.43], [5.35, 8.08, 5.6], [9.3, 10.33, 8.41], [6.81, 8.43, 8.4], [6.87, 8.21, 2.91], [5.5, 10.91, 8.96], [1.15, 1.21, 3.92], [10.52, 10.57, 5.5], [7.49, 3.63, 11.0], [5.53, 3.88, 6.84], [3.89, 4.38, 2.52], [4.44, 10.84, 6.25], [0.74, 9.27, 9.03], [3.35, 5.86, 0.13], [7.6, 1.2, 3.02], [7.26, 5.5, 8.59], [10.1, 3.01, 3.19], [2.94, 4.9, 8.29]]}}, "density": {"method": "The volume that VASP's r²SCAN+rVV10 gave after the learned potential's quench.", "known_error": "It was 4% from the measured density (root mean square) in 45 oxide glasses and dense films.", "g_per_cm3": 2.05}, "thermal_conductivity": {"method": "Calculated by the harmonic theory of Allen and Feldman, in r²SCAN+rVV10 without spin, by our plane-wave PAW DFT code. That relaxed the cell's atoms again at its volume, to 0.003 eV/Å, and found its force constants by perturbation theory, at 500 eV and Γ. They were interpolated to 4×4×4 wavevectors, with the long-ranged forces of the Born charges. A mode's diffusivity sums its couplings to the others by the heat flux, and we gave that sum's delta function a Gaussian's standard deviation of 1.8 meV, which is four spacings of the lower half of the modes. The modes have Bose–Einstein statistics, and the structure is frozen at every temperature. Anharmonicity, the long free paths of sound waves, any electrons' heat and a film's interfaces are left out.", "known_error": "It usually reads low, and it failed its check on films. For about 55 bulk oxide glasses at room temperature, it gave a median 0.8 of the measured value, and 0.65 to 1.1 for eight in ten. About a quarter of those were measured as diffusivities, which we multiplied by our own heat capacities. For 19 oxide and nitride films the median was 0.8 too, but that range was 0.5 to 1.6, and it predicted the changes between one laboratory's films no better than assuming none. In–Zn and In–Ga–Zn oxides read 0.45 to 0.75, and no oxide of Hf or Zr could be checked. Other temperatures are nearly unchecked, and the cold values can be much lower still, as Si₃N₄'s was at 100 K.", "at_300_k_w_per_m_k": 0.729, "along_x_y_and_z_at_300_k_w_per_m_k": [0.859, 0.676, 0.653], "by_temperature_w_per_m_k": {"100 K": 0.383, "150 K": 0.512, "200 K": 0.605, "250 K": 0.675, "300 K": 0.729, "400 K": 0.809, "500 K": 0.863, "600 K": 0.901}}, "dielectric_response": {"method": "Perturbation theory in r²SCAN+rVV10 by our DFT code, on a shifted 2×2×2 mesh, with the ions' part from the harmonic modes at Γ. One soft mode can dominate that part in a cell.", "known_error": "These weren't themselves checked against measurements. In 356 oxide cells both constants were a median 2% above those of a method in VASP, whose static constant erred by about 25% against measured oxides. That one was 1.6 to 1.8 times too high for five of nine films with much La or Zr, and only 0.4 to 0.6 of the four highest measured constants, those of Nb₂O₅, SrTa₂O₆, LaLuO₃ and a bismuth borate.", "electronic_dielectric_constant": 2.12, "static_dielectric_constant": 4.0, "mean_born_charges_e": {"B": 2.2, "K": 1.18, "O": -1.56, "Si": 3.2}}, "notes_on_the_results": {"caution": ["In this cell, as last relaxed in r²SCAN+rVV10 by our DFT code, boron has only two neighbours within 2 Å at 1 of 16 sites. The learned potential's fast quench often leaves such atoms, which a real glass needn't have. In r²SCAN+rVV10, cells with them typically have a harmonic mode at 1,800 to 2,100 cm⁻¹, which cells without them lack."]}, "run_times": ["r²SCAN+rVV10 relaxation, perturbation theory with a field and Allen–Feldman sums in our DFT code (97 atoms): 445 s on 16 vCPUs (AMD EPYC)."]}